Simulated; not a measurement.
{"formula": "BaTa2O6", "space_group": "C2/m", "property": "refractive index and optical absorption", "method": {"name": "r²SCAN by independent particles, moved to HSE06's gap, without excitons, local fields, phonons or spin–orbit coupling", "program": "dft", "known_error": "In our tests on 54 crystals with direct gaps over 1.2 eV, it missed the refractive index measured below the gap by 3% on average, while Abbe numbers were about a quarter too high, and absorption near the edge was often only half the measured."}, "notes": ["The onsets share the error of HSE06's gap. In our tests on 35 oxides of early transition metals to which it gave over 4 eV, HSE06's gap was always wider than the measured one, mostly an edge of absorption, by 1.0 eV on average.", "Coordinates of k are in the reciprocal axes of the conventional cell.", "The remaining notes are on the crystal's structure and ground state.", "In a wide-gap oxide of Ti, V, Nb, Ta, Mo or W, the gap in r²SCAN is typically 0 to 15% below the measured edge of absorption, by our tests."], "values": {"refractive_index_at_long_wavelengths": 1.91, "electronic_permittivity": 3.65, "refractive_index_at_589_nm": 1.94, "refractive_index_at_589_nm_by_polarisation": {"along b": 1.88, "at 21° from c": 1.92, "at 43° from a": 2.02}, "birefringence_at_long_wavelengths": 0.131, "birefringence_at_589_nm": 0.139, "abbe_number": 41, "onset_of_direct_absorption_at_1_per_μm_eV": 6.05, "onset_above_band_gap_eV": 0.45, "onset_of_direct_absorption_at_10_per_μm_eV": 6.58, "direct_absorption_at_589_nm_per_μm": 0, "efficiency_of_an_ideal_solar_cell_0.5_μm_thick_by_direct_absorption_percent": 0.0}, "structure": {"cell": {"a": 9.926, "b": 3.901, "c": 7.873, "beta": 112.29}, "sites": [["Ba", "2a", 0, 0, 0], ["Ta", "4i", 0.1729, 0, 0.6098], ["O", "4i", 0.0061, 0, 0.6636], ["O", "4i", 0.3028, 0, 0.4394], ["O", "4i", 0.3097, 0, 0.8426]], "relaxed_in": "r²SCAN", "starting_structure": "a calculated one from the Alexandria database"}, "ground_state": {"method": "r²SCAN", "program": "dft", "energy_above_hull_meV_per_atom": 66, "magnetic_order": "none"}, "notes_on_the_results": {"notes": ["Every transition is moved up by 1.10 eV, which makes the least direct gap 5.73 eV, as in HSE06. The band gap in HSE06 is 5.60 eV, and without phonons nothing is absorbed between the two.", "The transition across r²SCAN's least direct gap, at the zone-boundary point k = (1, 0, 0), is weak: its Kane energy 2|p|²/m is 0.17 eV, as a mean over polarisations. The first transition at that point whose mean Kane energy is 1 eV or more lies 1.05 eV higher.", "Direct absorption that is under 1 per μm, but can still matter in a thick piece, begins at the least direct gap of 5.73 eV.", "Some polarisation reaches 1 per μm at 5.94 eV, and at 6.28 eV all of them do, a spread of 0.33 eV. The first polarisation lies along b and the last at 26° from a, 90° apart.", "Up to 13 eV, the mean ε₂, smoothed by 0.1 eV, has peaks of 6.2 at 7.0 eV, 6.1 at 7.7 eV and 4.7 at 11.9 eV.", "The remaining notes are on the crystal's structure and ground state.", "The crystal lies 66 meV per atom above another structure of this formula, one built by analogy with a form of BaNb₂O₆, in space group Pbam."]}, "run_times": {"this_property": ["HSE06 single point with band energies (9 atoms, 36 k-points, bands at 7 k-points): 17 s on 16 vCPUs (AMD EPYC).", "r²SCAN single point with independent-particle optics, 2 runs (9 atoms, 120 k-points): 11 s (1 k-point for the optics, 34 empty bands) and 5.1 min (45 empty bands, k·p interpolation between the k-points) on 4 vCPUs (AMD EPYC).", "Together these used 26 vCPU-minutes."]}}